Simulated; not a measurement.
{"formula": "Fe3B7O13Cl", "space_group": "R3c", "property": "Bader charges", "method": {"name": "r²SCAN+U (U = 2.5 eV on Fe), with Bader's analysis of the density", "program": "our DFT code", "known_error": "In our tests on over 100 crystals, our DFT code's and VASP's mean charges of an element differed by 0.01 e in the median, and by about 0.3 e at most, in perchlorates, where our DFT code's match a calculation with all the electrons."}, "notes": ["A Bader charge is not an oxidation state: in a salt it's usually smaller, and in an alloy it also counts how the atoms share the space.", "Our own script averages the atoms' charges, and gives any maximum of the density on a bond between two like atoms of a non-metal or metalloid to those atoms.", "The remaining notes are on the crystal's structure and ground state.", "In our tests on oxides, the gap in r²SCAN with a U missed measured ones by 0.5 eV on average, and was about as often too wide as too narrow.", "r²SCAN+U can choose the wrong magnetic order, or give one to a crystal that really has none."], "structure": {"cell": {"a": 8.639, "c": 21.053}, "sites": [["Fe", "18b", 0.0381, 0.5184, 0], ["B", "6a", 0, 0, 0.1094], ["B", "18b", 0.0051, 0.501, 0.2558], ["B", "18b", 0.0997, 0.2023, 0.4773], ["O", "6a", 0, 0, 0.493], ["O", "18b", 0.0009, 0.1591, 0.612], ["O", "18b", 0.0231, 0.2246, 0.9185], ["O", "18b", 0.0303, 0.4443, 0.6943], ["O", "18b", 0.0752, 0.3786, 0.1354], ["Cl", "6a", 0, 0, 0.2738]], "relaxed_in": "r²SCAN+U (U = 2.5 eV on Fe)", "starting_structure": "a measured one from the Crystallography Open Database"}, "values": {"mean_charges_e": {"Fe": 1.5, "B": 2.44, "O": -1.6, "Cl": -0.73}, "mean_basin_volumes_Å3": {"Fe": 11.2, "B": 1.2, "O": 12.1, "Cl": 27.6}}, "ground_state": {"method": "r²SCAN+U", "program": "our DFT code", "energy_above_hull_meV_per_atom": 0, "magnetic_order": "antiferromagnetic"}, "run_times": {"this_property": ["Our DFT code, r²SCAN+U single point with Bader charges (48 atoms, 108 k-points, spin-polarised): 1.8 min on 16 vCPUs (AMD EPYC)."]}}